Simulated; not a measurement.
{"fragment": "RhCl3", "formula": "RhCl3", "covered_by": "B*, 24 in the cell, or 23.8 a nm²", "face": "Rh(111)", "about": "Part of a network of reactions for the thermal atomic layer deposition of Rh on itself. The slab was cut from the crystal at rev-vdW-DF2's lattice (a = 3.811 Å), and is 6.6 Å thick, with its lowest 50% of atoms held. In rev-vdW-DF2's tests of this slab with Cl, CO and an adatom, a finer k-mesh than the energies' moved an energy of adsorption by up to 0.01 eV (0.6%), a wider cell (where the site was the same) by 0.04 eV (2.1%), and more held layers by 0.06 eV (3.0%), where the percentages are of those energies' mean size. The clean slab has no moment in rev-vdW-DF2, but r²SCAN+rVV10 has a magnetic state that is 3 meV an atom lower, which isn't used.", "method": "Plane-wave PAW DFT in our DFT code. rev-vdW-DF2 made the structures and vibrations, from starts that learned potentials proposed, and r²SCAN+rVV10, optB88-vdW and RPBE are single points on those structures. optB88-vdW is close kin to rev-vdW-DF2, so their agreement shows little. RPBE has no dispersion, so it binds large fragments too weakly, to the slab and to each other. A star marks what is adsorbed. Energies are electronic, with no zero-point energy unless they say so. PET-MAD ran with D3 dispersion. The slab is Rh64, with its lowest 32 atoms held, in a cell of 1.01 nm² by 25 Å, with a dipole correction. Its k-mesh is 2×2 shifted for structures and 3×3 shifted for energies, which are extrapolated from a Gaussian smearing of 0.2 eV. Each energy had a search for lower electronic states. rev-vdW-DF2's also tested for a magnet, and the other methods have spin only where it found one. In a bond or a structure the slab's atoms are marked (s) and the layer's (l), and z is from the slab's highest atom under the layer alone. Atoms count as bonded within 1.22 times the sum of their covalent radii plus 0.1 Å, and hollows of different stacking aren't told apart. Wavenumbers are with the slab held still, so by the reduced mass the stretch of a bond to one of its atoms is too low, by up to about half where that atom is much the lighter. The layer is held still too, so the stretch of a heavy atom's bond to one of its light atoms can be several times too low. The layer serves as the surface. Its atoms stay near their places in the lowest arrangement found in which all touch the slab, and none of the slab's moves by over about 1.8 Å. Each energy is taken against that layer alone. Whatever the equation names is added to the whole layer. Whether such a layer would form, or last at a process's temperature, isn't tested here.", "the_layer_alone_in_rev-vdW-DF2": {"copies_by_their_bonds": {"B to 3 Rh": 8, "B to 6 Rh": 6, "B to 4 Rh": 4, "B to 2 Rh": 3, "B to 5 Rh": 2, "B to 1 Rh": 1}, "contacts_of_bonding_length_between_copies": {"B–B": 23}, "copies_under_a_slab_atom": 8, "it_rebuilds_the_face": "It moves atoms of the slab by up to about 1.7 Å."}, "known_errors": ["Against 9 binding energies of H, O and small molecules on Ru, Rh and Ir, derived from measurements, the mean absolute error was 0.33 eV (29% of the mean size) in rev-vdW-DF2, 0.49 (43%) in r²SCAN+rVV10, 0.33 (29%) in optB88-vdW and 0.29 (25%) in RPBE. In rev-vdW-DF2, all of them were too strong. RPBE's error is mostly that of NH₃ and two alkanes, which it binds too weakly or not at all. In rev-vdW-DF2, 7 differences between them of over 0.2 eV (0.61 on average) were 25% off, and 100% had the right sign. So rev-vdW-DF2 missed our pass mark (0.2 eV and 25%, with differences under 50% off and 85% right in sign). Trends between faces are barely tested. No measured case had a halogen, a precursor or a large ligand, or was on Mo or a compound.", "In all 26 whole reactions that were checked against tabulated enthalpies (of metal halides, carbonyls and RuO₄), all four methods put the way from the gaseous precursor to the film too far uphill, by a mean 1.6 to 1.9 eV a molecule (47% to 57% of the mean size). Their spread doesn't show this error, and how it's shared among the steps is unknown.", "That check is of clean faces. Among spectators only two values were checked, water's binding among O on Ru and CO's barrier to burning among O on Rh (with 0.44 of a layer, against the measured 0.5), and the mean absolute error was 0.18 eV (20% of the mean size) in rev-vdW-DF2, 0.33 (37%) in r²SCAN+rVV10, 0.18 (21%) in optB88-vdW and 0.27 (30%) in RPBE. These are too few for a pass.", "A lower arrangement may exist. A fragment that is no step's reactant has seldom had such a start.", "Of 161 random states and tops on covered faces, a search twice as long from another seed found one lower by over 0.1 eV for 29 (18%), by 1.12 eV at most, and only a higher one for 25. It found one for 1 of the 2 that had none.", "In 14 random cases with no spin in the narrower cells, VASP's r²SCAN+rVV10 gave the saddles' heights over their two ends within 0.008 eV of this program's on average (1.0% of their mean size), and 0.04 eV at worst."], "search": "The learned potential PET-MAD relaxed 112 starts, and then 64 changes to the lowest. The starts brought the free molecule down onto the layer, and as that could bond its centre to the surface, 48 more were docked. Another learned potential relaxed the lowest again, with more starts. DFT relaxed 3 of the proposed structures.", "reaction": "RhCl3(g) → RhCl3*", "its_energy_eV": {"covered": {"r²SCAN+rVV10": -5.74, "optB88-vdW": -5.51, "RPBE": -4.25, "signs": "agree"}}, "in_rev-vdW-DF2": {"bonded": "Rh to 5 B; Cl to 1 B (×3)", "bonds_to_the_slab_Å": {"Rh1–B(l)": [2.08, 2.17, 2.17, 2.19, 2.2], "Cl2–B(l)": [1.81], "Cl3–B(l)": [1.88], "Cl4–B(l)": [1.87]}, "own_bonds_Å": {"Rh1–Cl2": 2.81, "Rh1–Cl3": 2.5, "Rh1–Cl4": 2.82}, "bader_charge_e": -1.69, "bader_charges_e": {"Rh1": 0.08, "Cl2": -0.6, "Cl3": -0.56, "Cl4": -0.61}, "work_function_eV": {"the_layer_alone": 5.34, "with_it": 5.3}, "structure_Å": "Rh1 0.00 0.00 1.85; Cl2 -1.85 1.23 3.57; Cl3 -0.16 -2.45 2.34; Cl4 2.66 0.21 2.77; B(l) 1.02 1.48 0.58; B(l) -1.91 1.04 1.77; B(l) -0.67 1.75 0.77; B(l) -0.60 -1.74 0.66; B(l) 1.04 -0.31 0.08; B(l) 2.53 0.62 0.95"}, "notes": ["So that value says nothing of the layer's effect, and isn't given."], "doubts": ["Some of these results are doubtful; see the notes after them."], "notes_on_the_results": {"doubts": ["RhCl3* moves distant atoms of the slab or the layer by up to 0.83 Å, so its energy may include a change of the face itself.", "In rev-vdW-DF2 1 of 3 starts of RhCl3* didn't stay as they were. The lowest of those became RhCl2* + Cl*, 0.53 eV above the given state, which may be short-lived.", "On PET-MAD 46 of 112 starts of RhCl3* broke up, so it may split as it lands. Its state is only the lowest that stayed whole."]}, "run_times": ["a search for a fragment's layers with the learned potential PET-MAD (88 atoms): 3,239 s on 16 vCPUs (AMD EPYC).", "anneals by molecular dynamics, and relaxations with a learned potential, and not DFT (88 atoms): 125 s on one shared H100.", "relaxations with a learned potential, and not DFT, 2 runs (88 to 92 atoms): 2 to 25 s each on one shared H100.", "rev-vdW-DF2 relaxation of a slab in our DFT code, 8 runs (88 to 92 atoms): 79 to 546 s each on 16 vCPUs (AMD EPYC, Intel Xeon).", "rev-vdW-DF2 single point on a slab in our DFT code, with a search for lower electronic states, 6 runs (88 to 92 atoms): 43 to 428 s each on 16 vCPUs (AMD EPYC, Intel Xeon).", "a search for a fragment's poses with the learned potential PET-MAD (92 atoms): 1,261 s on 16 vCPUs (AMD EPYC).", "r²SCAN+rVV10 single point on a slab in our DFT code, with a search for lower electronic states, 3 runs (88 to 92 atoms): 168 to 488 s each on 16 vCPUs (AMD EPYC, Intel Xeon).", "optB88-vdW single point on a slab in our DFT code, with a search for lower electronic states, 3 runs (88 to 92 atoms): 61 to 119 s each on 16 vCPUs (AMD EPYC, Intel Xeon).", "RPBE single point on a slab in our DFT code, with a search for lower electronic states, 3 runs (88 to 92 atoms): 45 to 241 s each on 16 vCPUs (AMD EPYC, Intel Xeon).", "rev-vdW-DF2 force constants of an adsorbate by finite differences in our DFT code (92 atoms): 375 s on 16 vCPUs (AMD EPYC)."]}